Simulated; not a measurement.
{"formula": "BaHo2CoO5", "space_group": "Pnma", "property": "electric field gradients and quadrupole couplings", "method": {"name": "r²SCAN+U (U = 2.3 eV on Co)", "program": "our DFT code", "known_error": "In our tests on 74 crystals, none a known magnet or with a U, 83 quadrupole couplings lay typically 10% from the measured ones, but small ones can be far off, and in four salts with nearly degenerate d orbitals Fe's Mössbauer splittings were mostly 1.6 to 3 times too large."}, "notes": ["The gradients are for atoms at rest. Vzz is the tensor's principal value of largest size. A coupling is the size of eQVzz/h, for the isotope's tabulated quadrupole moment Q (Stone, IAEA, INDC(NDS)-0833, 2021). A site's number counts its element's sites in the structure's order.", "The gradients are those of the magnetic state, whose order, uneven filling of the orbitals or slight distortion can give a site a gradient or an asymmetry that the structure's symmetry forbids. Where it makes a site's atoms differ, the largest is given. An NQR line leaves out the hyperfine field of that order, which would split it.", "Any hyperfine field from the 4f moments of Ho is left out.", "The remaining notes are on the crystal's structure and ground state.", "Ho is calculated as trivalent, with its 4f electrons held in the core, so their moment and levels are left out. Its PAW file is pslibrary's, regenerated with an added f projector that was set by agreement with VASP.", "In our tests on oxides, the gap in r²SCAN with a U missed measured ones by 0.5 eV on average, and was about as often too wide as too narrow.", "r²SCAN+U can choose the wrong magnetic order, or give one to a crystal that really has none."], "caution": "Some of these results are doubtful; see the notes after them.", "structure": {"cell": {"a": 12.227, "b": 5.692, "c": 7.03}, "sites": [["Ba", "4c", 0.0992, 0.25, 0.0789], ["Ho", "4c", 0.2083, 0.25, 0.6211], ["Ho", "4c", 0.4256, 0.25, 0.9016], ["Co", "4c", 0.3468, 0.25, 0.307], ["O", "4c", 0.3977, 0.25, 0.577], ["O", "8d", 0.0654, 0.5029, 0.6665], ["O", "8d", 0.2247, 0.4991, 0.3618]], "relaxed_in": "r²SCAN+U (U = 2.3 eV on Co)", "starting_structure": "a measured one from the Crystallography Open Database"}, "values": {"sites": {"Ba": {"Vzz_1e21_V_per_m2": 10.4, "asymmetry": 0.07, "isotope": "137Ba", "quadrupole_coupling_size_MHz": 59.6, "highest_NQR_line_MHz": 29.8}, "Ho1": {"Vzz_1e21_V_per_m2": null}, "Ho2": {"Vzz_1e21_V_per_m2": null}, "Co": {"Vzz_1e21_V_per_m2": 9.77, "asymmetry": 0.53, "Vzz_axis": "at 13° to its shortest bond (to O)", "isotope": "59Co", "quadrupole_coupling_size_MHz": 99.2, "highest_NQR_line_MHz": 20.6}, "O1": {"Vzz_1e21_V_per_m2": 2.93, "asymmetry": 0.59, "isotope": "17O", "quadrupole_coupling_size_MHz": 1.81, "highest_NQR_line_MHz": 0.513}, "O2": {"Vzz_1e21_V_per_m2": -2.31, "asymmetry": 0.9, "isotope": "17O", "quadrupole_coupling_size_MHz": 1.43, "highest_NQR_line_MHz": 0.385}, "O3": {"Vzz_1e21_V_per_m2": 2.04, "asymmetry": 0.77, "isotope": "17O", "quadrupole_coupling_size_MHz": 1.26, "highest_NQR_line_MHz": 0.347}}}, "ground_state": {"method": "r²SCAN+U", "program": "our DFT code", "energy_above_hull_meV_per_atom": 0, "magnetic_order_without_4f_moments": "antiferromagnetic"}, "notes_on_the_results": {"notes": ["In 10²¹ V/m², Vzz comes out as +5.99 (asymmetry 0.73) at Ho1 and −1.88 (asymmetry 0.40) at Ho2. That isn't given as a value, since the 4f electrons are frozen as a round shell, which leaves out their own gradient.", "By Löwdin's projections, Co's d orbitals hold 7.25 electrons, and dxy + dx²−y² − (dxz + dyz)/2 − dz² is +0.20, with z along the axis of Vzz. These counts move charge from anions to cations, so they compare only between sites with like neighbours, and to about 0.03 electron. A positive imbalance makes Vzz more positive, but uneven p orbitals, which aren't counted, often outweigh it.", "Where the asymmetry is near 1, Vzz's sign and axis say little.", "The remaining notes are on the crystal's structure and ground state.", "Learned potentials relaxed some other structures of this formula and put them higher, and DFT didn't calculate them, so one may still be lower.", "The electrons with a U may settle in several states, and this is the lowest that a search found in this cell."]}, "run_times": {"this_property": ["Our DFT code, r²SCAN+U single point with electric field gradients (72 atoms, 48 k-points, spin-polarised): 2.7 min on 16 vCPUs (AMD EPYC).", "Our DFT code, r²SCAN+U single point (72 atoms, 48 k-points, spin-polarised): 4.7 min on 16 vCPUs (AMD EPYC).", "Together these used 2.0 vCPU-hours."]}}